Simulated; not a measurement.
{"formula": "Y2Pt4Zn3Al", "space_group": "P-4m2", "property": "plasma frequency and Fermi velocity", "method": {"name": "r²SCAN", "program": "The DFT code and BoltzTraP2 26.3.1", "known_error": "In our tests on 28 metals, its plasma frequencies missed the measured ones by 13% in the median and were mostly too high, most of all in the magnets Fe and FeSn, at 1.7 and 2.6 times the measured."}, "notes": ["BoltzTraP2 interpolated the bands from 760 irreducible k-points. The sums over the Fermi surface are at 300 K, without spin–orbit coupling. The plasma frequency is Drude's, unscreened. All electrons are taken to have one mean free path λ, which isn't calculated. Correlations that make electrons heavier are left out."], "structure": {"cell": {"a": 4.082, "c": 10.834}, "sites": [["Y", "2g", 0, 0.5, 0.2389], ["Pt", "1a", 0, 0, 0], ["Pt", "1b", 0.5, 0.5, 0], ["Pt", "2g", 0, 0.5, 0.6383], ["Zn", "1c", 0.5, 0.5, 0.5], ["Zn", "2g", 0, 0.5, 0.8651], ["Al", "1d", 0, 0, 0.5]], "relaxed_in": "r²SCAN", "starting_structure": "a calculated one from the Alexandria database"}, "values": {"plasma_frequency_eV": 4.9, "rms_fermi_velocity_1e5_m_per_s": 6.07, "resistivity_times_mean_free_path_1e-16_ohm_m2": 12.9, "lowest_plasma_frequency_eV": 4.4, "highest_plasma_frequency_eV": 5.14, "resistivity_times_mean_free_path_along_best_axis_1e-16_ohm_m2": 11.2, "resistivity_times_mean_free_path_along_worst_axis_1e-16_ohm_m2": 18.2}, "ground_state": {"method": "r²SCAN", "program": "dft", "energy_above_hull_meV_per_atom": 72, "magnetic_order": "none"}, "notes_on_the_results": {"notes": ["The plasma frequency is 5.14 eV in the ab plane and 4.40 along c, with a root mean square of 4.90. On their own k-mesh, these sums have 0.45 states per eV and atom at the Fermi level.", "The resistivity times λ is 11.2 × 10⁻¹⁶ Ω m² in the ab plane and 18.2 along c, with a harmonic mean of 12.9."]}, "run_times": {"this_property": ["r²SCAN single point with band energies (10 atoms, 256 k-points, bands at 50 k-points): 29 s on 4 vCPUs (Intel Xeon).", "r²SCAN single point with band energies, 6 runs (10 atoms, 256 k-points): from 7 s (bands at 126 k-points) to 42 s (bands at 320 k-points) on 16 vCPUs, summing to 2.6 min.", "BoltzTraP2, band interpolation and Boltzmann transport, 4 runs (10 atoms, 9 bands): from 9 s (288 irreducible k-points) to 12 s (126 irreducible k-points) on 4 vCPUs (Intel Xeon), summing to 42 s.", "Together these used 47 vCPU-minutes."]}}